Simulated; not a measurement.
{"formula": "VFeZn2", "space_group": "I4/mmm", "property": "relaxed structure and formation energy", "method": {"name": "r²SCAN", "program": "dft", "known_error": "On magnetic metals in our tests, it missed measured formation enthalpies by 0.08 eV per atom and volumes by 2% on average. Its competing phases and elements may have used any of our builds. Put on one zero, their energies agreed within 0.13 meV per atom in nine of ten, but about one magnetic run in fifty ended in another state."}, "notes": ["A learned potential took the relaxation's first steps, and DFT finished it. No distortion of lower symmetry was looked for, except any that an order of spins or orbitals brings, so the crystal may be unstable against one.", "The hull is built from a list of measured and predicted phases of these elements, in the same method. Most of those were relaxed by a learned potential and then loosely by DFT, which in a few left the potential's cell as it was.", "In our tests the cohesive energies of 22 transition metals missed by 0.4 eV per atom on average, and a compound carries its elements' errors in proportion.", "The states at the Fermi level are averaged over about 0.1 eV.", "A label such as Zn1 counts that element's sites, in the structure's order.", "The formation energy is relative to bcc V, ferromagnetic bcc Fe and hcp Zn.", "Our list of phases has no other structure of this formula, so none was compared.", "r²SCAN puts the magnetic metals Cr, Fe and Co too low in energy beside many of their compounds, so one that has been made can seem unstable, most of all where that element is among its competing phases. In our tests, the formation energies of CoSb, Co₂P, Zr₂Co, HfCo₂, FeGe, FeSi and Cr₃Si lay about 0.1 to 0.2 eV per atom above measured ones, but those of Pt's alloys with Cr or Fe (CrPt₃, FePt, FePt₃ and Fe₃Pt) lay about as far below.", "r²SCAN can give a metal moments that are too large, or that the real one lacks, and can choose the wrong order."], "caution": "Some of these results are doubtful; see the notes after them.", "values": {"formation_energy_eV_per_atom": -0.062, "energy_above_hull_meV_per_atom": 47, "cohesive_energy_eV_per_atom": 3.13, "band_gap_eV": 0.0, "states_at_fermi_level_per_eV_per_atom": 0.47, "unenhanced_sommerfeld_coefficient_mJ_per_K2_per_mol_of_atoms": 1.12, "density_g_per_cm3": 7.49, "volume_Å3_per_atom": 13.17, "magnetic_order": "ferrimagnetic", "kind_of_order_is_decided_in_this_method": true, "net_moment_μB_per_formula_unit": 0.95, "dimensions_of_bonding": 3, "is_polar": false, "nearest_neighbours_Å": {"V–Fe": 2.49, "Fe–Zn": 2.55, "Zn–Zn": 2.61}, "neighbours": {"V": "4 Fe at 2.49 Å, 9 Zn (4 at 2.67, 1 at 2.77 and 4 at 2.98 Å) and 1 V at 3.28 Å", "Fe": "4 V at 2.49 Å, 6 Zn (4 at 2.55 and 2 at 2.97 Å) and 4 Fe at 2.98 Å", "Zn1": "8 Zn (4 at 2.61 and 4 at 2.98 Å), 4 V at 2.67 Å and 2 Fe at 2.97 Å", "Zn2": "4 Fe at 2.55 Å, 4 Zn at 2.61 Å and 5 V (1 at 2.77 and 4 at 2.98 Å)"}, "lowest_mixture_of_other_formulas": [{"formula": "VZn3", "space_group": "Pm-3m", "share_of_atoms": 0.667, "formation_energy_eV_per_atom": -0.106, "structure_is_from": "the Materials Project"}, {"formula": "VFe3", "space_group": "Immm", "share_of_atoms": 0.333, "formation_energy_eV_per_atom": -0.115, "structure_is_from": "our own calculations"}], "energy_above_that_mixture_meV_per_atom": 47}, "structure": {"cell": {"a": 4.209, "c": 11.899}, "sites": [["V", "4e", 0, 0, 0.138], ["Fe", "4d", 0, 0.5, 0.25], ["Zn", "4c", 0, 0.5, 0], ["Zn", "4e", 0, 0, 0.3704]], "relaxed_in": "r²SCAN", "before_relaxation": {"source": "a calculated one from the Alexandria database", "space_group": "I4/mmm", "cell": {"a": 3.799, "c": 14.375}, "sites": [["V", "4e", 0, 0, 0.1465], ["Fe", "4d", 0, 0.5, 0.25], ["Zn", "4c", 0, 0.5, 0], ["Zn", "4e", 0, 0, 0.3684]]}}, "notes_on_the_results": {"notes": ["The crystal's relaxation moved far from the starting structure."]}, "run_times": {"relaxation_and_ground_state": ["The learned potential PET-OMat, first guess at the structure, which DFT may not use (8 atoms): 8 s on 4 vCPUs (AMD EPYC).", "r²SCAN single point, 3 runs (8 atoms, spin-polarised): from 22 s (100 k-points) to 40 s (392 k-points, light settings) on 4 vCPUs (AMD EPYC), summing to 1.7 min.", "r²SCAN relaxation, 4 runs (8 atoms, 400 k-points, spin-polarised): from 8 s (2 steps) to 18 s (9 steps) on 16 vCPUs (AMD EPYC), summing to 53 s.", "r²SCAN single point, 14 runs: from 6 s (8 atoms, 288 k-points, light settings) to 42 s (8 atoms, 972 k-points, spin-polarised) on 4 vCPUs (AMD EPYC), summing to 4.6 min.", "r²SCAN single point, 10 runs (16 atoms, spin-polarised, light settings): from 8 s (144 k-points) to 12 s (200 k-points) on 16 vCPUs (AMD EPYC), summing to 1.7 min.", "r²SCAN single point with band energies (8 atoms, 864 k-points, bands at 184 k-points, spin-polarised): 15 s on 16 vCPUs (AMD EPYC).", "Together these used 71 vCPU-minutes."]}}